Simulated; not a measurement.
{"material": "amorphous Ge₃₅As₂₈Se₃₇", "family": "selector and phase-change alloys", "design": {"base": "Ge", "second": "Se", "second_percent": 37, "third": "As", "third_percent": 28, "fourth": null, "fourth_percent": 0}, "nominal_atomic_percent": {"As": 28.0, "Ge": 35.0, "Se": 37.0}, "method": "A learned potential (a NEP) cooled 6 melts of about 100 atoms (starting temperature 1200 K) at 0.7 K/ps, under 0.3 GPa, and another, PET-MAD, annealed them. r²SCAN+rVV10 then relaxed each glass's atoms and volume at 0 K. The melts were cooled under a load, which was chosen to bring six trial glasses near their measured densities. So fast a quench leaves more disorder than a real glass has, and the composition may really crystallise or unmix. VASP then calculated the cells in r²SCAN+rVV10 at one k-point, without spin. A learned potential proposes how the ions follow a strain or a field, and directions in which it slides are pinned. That can leave one cell's modulus a fifth too high. The moduli are Voigt's averages, an upper bound. Neighbours are counted within 0.4 Å of the sum of their covalent radii but not across four-membered rings, and their means are over the atoms. The mean bond length averages each kind of bond's median. The formation energy is from the elements' crystals and molecules, with no correction. The electrons' responses are plain r²SCAN's. The spectrum is of independent electrons on a finer mesh, with the empty bands raised by HSE06's shift. Tauc's line is fitted where α is 100,000 to 400,000 per cm. The index is at 1550 nm, from that spectrum alone. The index leaves out the defects' absorption, below the Tauc gap or under 0.25 eV in r²SCAN. A nearly gapless cell's index can be a fifth from the others'.", "check_against_measurements": {"summary": "Against measurements on chalcogenide films and glasses, this method's mean error, and its root-mean-square error in a change, were: density 3% low and 4% (32 cases, and 1 with no value); Young's modulus 14% low and 20% (32 cases); index 7% high and 11% (18 cases); dielectric constant κ 4% high and 24% (8 cases, and 2 with no value); Tauc gap 22% low and 29% (27 cases). Over amorphous materials of all sorts, they were 1% high and 2% for 50 bond lengths, and 1% high and 13% for 53 coordination numbers. Between like materials the Tauc gap did no better than predicting no change. There were too few cases to judge dielectric constant κ. No formation energy or thermal conductivity was compared.", "properties": {"density": {"bar": "met", "least_change_taken_as_resolved": "10%"}, "Young's modulus": {"bar": "missed, with an error in a change of 20%, against a bar of 13% and 44% for predicting no change", "least_change_taken_as_resolved": "22%"}, "refractive index": {"bar": "missed, with an error in a change of 11%, against a bar of 3.5% and 22% for predicting no change", "least_change_taken_as_resolved": "13%"}, "mean bond length": {"bar": "missed, with an error in a change of 2.7% among films, against a bar of 2% and 22% for predicting no change", "least_change_taken_as_resolved": "4%"}, "mean coordination number": {"bar": "missed, with an error in a change of 13% (15% among films), against a bar of 10% and 69% for predicting no change", "least_change_taken_as_resolved": "17%"}}, "failed": {"Tauc gap, between like materials": "an error in a change of 29%, against a bar of 9% and 24% for predicting no change"}}, "remarks": ["Tauc's line is fitted to the cells' mean r²SCAN spectrum of independent electrons, raised by that much, where α is 100,000 to 400,000 cm⁻¹."], "density_g_per_cm3": {"mean": 4.755, "standard_error": 0.023, "cells": 6}, "youngs_modulus_gpa": {"mean": 29.198, "standard_error": 1.112, "cells": 6}, "refractive_index": {"mean": 3.535, "standard_error": 0.028, "cells": 4}, "static_dielectric_constant": {"mean": 16.218, "standard_error": 0.647, "cells": 4}, "tauc_gap_ev": {"mean": 0.876, "standard_error": 0.023, "cells": 4}, "mean_coordination": {"mean": 2.997, "standard_error": 0.011, "cells": 6}, "mean_bond_length_angstrom": {"mean": 2.457, "standard_error": 0.003, "cells": 6}, "formation_energy_ev_per_atom": {"mean": -0.054, "standard_error": 0.003, "cells": 6}, "neighbours": {"As": {"As": {"number": 1.393, "median_distance_angstrom": 2.491}, "Ge": {"number": 1.345, "median_distance_angstrom": 2.488}, "Se": {"number": 0.333, "median_distance_angstrom": 2.432}}, "Ge": {"As": {"number": 1.076, "median_distance_angstrom": 2.488}, "Ge": {"number": 0.571, "median_distance_angstrom": 2.534}, "Se": {"number": 2.09, "median_distance_angstrom": 2.424}}, "Se": {"As": {"number": 0.252, "median_distance_angstrom": 2.432}, "Ge": {"number": 1.977, "median_distance_angstrom": 2.424}}}, "spectrum": {"note": "Near and below the gap it includes the defect states that so fast a quench leaves.", "photon_energy_ev": [0.4, 0.9, 1.4, 1.9, 2.4, 2.9, 3.4, 3.9], "epsilon_2": [0.0, 0.507, 3.599, 5.828, 7.987, 9.802, 11.098, 11.773]}, "notes_on_the_results": {"remarks": ["HSE06's highest filled and lowest empty levels at Γ, which may be a defect's, lie 0.72, 1.17, 0.78, 1.20 eV apart in the cells. It puts the six levels on each side of the gap 0.38 eV further apart, on average, than r²SCAN does.", "The cells' own indices are 3.616, 3.516, 3.518, 3.490, and those cells' mean density is 4.728 g/cm³."]}, "run_times": ["melt and quench on a learned NEP in LAMMPS, and an anneal on PET-MAD-S 1.6, 6 runs (100 atoms): 1,130 to 1,218 s each on 4 vCPUs (AMD EPYC).", "r²SCAN+rVV10 relaxation in VASP, 6 runs (100 atoms): 415 to 1,268 s each on 16 vCPUs (AMD EPYC).", "r²SCAN response to a field in VASP, 4 runs (100 atoms): 1,187 to 5,014 s each on 16 vCPUs (AMD EPYC, Intel Xeon).", "r²SCAN+rVV10 force constants in VASP, 4 runs (100 atoms): 465 to 720 s each on 16 vCPUs (AMD EPYC, Intel Xeon).", "r²SCAN+rVV10 elastic constants in VASP, 6 runs (100 atoms): 629 to 1,464 s each on 16 vCPUs (AMD EPYC, Intel Xeon).", "HSE06 levels in VASP, 4 runs (100 atoms): 105 to 282 s each on 16 vCPUs (AMD EPYC, Intel Xeon).", "r²SCAN optical spectrum in VASP, 4 runs (100 atoms): 333 to 699 s each on 16 vCPUs (AMD EPYC)."]}